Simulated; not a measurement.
{"series": "the passivants of one O vacancy (at O70, a vacancy of O) in a stack of amorphous SiO₂ on amorphous InGaZnO₄ (model 2), by the passivant", "what_changes": "the passivant", "about": "These values are gathered from the members' own records, and the series may have further members that aren't given here. A pair of members is compared in the methods that have both. The methods disagree on it if two put it in opposite orders, each by more than any stated margin, and it's otherwise too close to tell if one is within that margin. Signs are counted likewise. A percentage is null where the mean size is within the margin. Agreement between methods doesn't show that they're right.", "quantities": [{"quantity": "the binding energy against the free atoms or radicals, in eV, with the Fermi level at mid-gap in amorphous InGaZnO₄", "methods_and_checks": ["Plane-wave PAW DFT, with waves that fade out about a cutoff of 510 eV and end at 561, the one k-point (¼, ¼, ¼) and 0.01 eV of Gaussian smearing. The meta-GGA r²SCAN and the screened hybrid HSE06 each relaxed all the atoms, at a fixed lattice. The learned potential PET-MAD proposed the forms. Each defect is in its lowest held charge, and a group such as OH is whole unless a note says otherwise. A layer's band edges are calculated apart, in the same functional on a k-mesh, and lined up by the potential at its inner atoms. They are the bulk material's, and lack a thin layer's confinement, though a monolayer's are those of the lone sheet. A crystal's have r²SCAN's shift from spin–orbit coupling, which nothing else has, and a glass's lie in the tails of its bands. Against 10 measured activation energies of H₂'s reaction with dangling bonds and of the H's loss, with zero-point terms, HSE06 was 0.35 eV off on average (16% of their size). That missed our marks, but beat predicting no change between like cases. The others' mean misses were: HISS 0.36 eV (17%), r²SCAN 0.39 eV (18%). At the Si and Ge of a channel, its barriers counted from H₂ in the gas were on average 0.33 eV too low (21%), and its energies to free an H atom 0.48 eV too high (18%). Some of the measured barriers count from H₂ dissolved in the oxide, which could move that first error by 0.1 eV (6%) either way. Those are all in Si, SiGe, SiC or SiO₂, and no other material's, passivant's or step's energy was checked. r²SCAN's anharmonic X–H stretches were on average 2.6% from 12 measured ones, some of them on free surfaces. That failed our check, as it did no better between like cases than predicting no change. Against 10 measured levels of dangling bonds at Si and SiC under SiO₂, HSE06 was 0.58 eV off on average (28% of the gap). That failed our check, as it did no better between like cases than predicting no change. On Si its +1/0 levels were on average 0.31 eV too low (28%), and its 0/−1 levels 0.13 eV too high (12%). On SiC those of a C adatom over a second-layer C, which may not be the measured centre, were 2.01 eV too high (62%). Against 46 measured levels of main-group defects in bulk crystals, placed in the middle of such stacks' channels, HSE06 gave a value for 43, and was 0.13 eV off on average (7% of the gap). That missed our marks, but beat predicting no change between like cases. Against 24 measured levels of transition metals placed likewise, HSE06 was 0.18 eV off on average (13% of the gap). That passed our check. Against 9 measured levels in insulators, which are less surely assigned, HSE06 gave a value for 7, and was 0.54 eV off on average (8% of the insulator's calculated gap), mostly too low. That missed our marks, but beat predicting no change between like cases. Against 36 measured valence offsets at insulators, HSE06 was 0.73 eV off on average (36% of their size), mostly too low. That missed our marks, but beat predicting no change between like cases. HSE06's isotropic hyperfine couplings were a median of 22% from 9 measured ones. That missed our marks, but beat predicting no change between like cases. For amorphous SiO₂ on amorphous InGaZnO₄ (model 2), the HSE06 barrier for holes from amorphous InGaZnO₄ into amorphous SiO₂, as a mean over its interfaces, is 0.48 eV (30%) under one laboratory's measurement."], "members": [{"member": "F", "note": "At mid-gap HSE06 has the charge +2 when bare, and +1 with the passivant. Bare: In HSE06's charge +2 the stack has rebonded well beyond the defect, and an atom over 5 Å away has moved by over 1 Å. Its energy and levels include that rearrangement.", "HSE06": 4.63, "HISS": 4.74, "r²SCAN": 5.23}, {"member": "H", "note": "At mid-gap HSE06 has the charge +2 when bare, and +3 with the passivant. In HSE06's charge +3 the passivant has left the vacancy's neighbours, and bonds only to O74. That charge's energies and levels are those of the open vacancy with the passivant beside it. In HSE06's charge +2 the passivant has left the vacancy's neighbours, and bonds only to O219. That charge's energies and levels are those of the open vacancy with the passivant beside it. In HSE06's charge +1 the passivant has left the vacancy's neighbours, and bonds only to O219. That charge's energies and levels are those of the open vacancy with the passivant beside it. Bare: In HSE06's charge +2 the stack has rebonded well beyond the defect, and an atom over 5 Å away has moved by over 1 Å. Its energy and levels include that rearrangement. With the passivant: In HSE06's charge +3, +2 and +1 the stack has rebonded well beyond the defect, and an atom over 5 Å away has moved by over 1 Å. Its energy and levels include that rearrangement."}]}, {"quantity": "the energy that passivation takes up, in eV, with atoms exchanged with their elements and the Fermi level at mid-gap in amorphous InGaZnO₄", "methods_and_checks": ["Plane-wave PAW DFT, with waves that fade out about a cutoff of 510 eV and end at 561, the one k-point (¼, ¼, ¼) and 0.01 eV of Gaussian smearing. The meta-GGA r²SCAN and the screened hybrid HSE06 each relaxed all the atoms, at a fixed lattice. The learned potential PET-MAD proposed the forms. Each defect is in its lowest held charge, and a group such as OH is whole unless a note says otherwise. A layer's band edges are calculated apart, in the same functional on a k-mesh, and lined up by the potential at its inner atoms. They are the bulk material's, and lack a thin layer's confinement, though a monolayer's are those of the lone sheet. A crystal's have r²SCAN's shift from spin–orbit coupling, which nothing else has, and a glass's lie in the tails of its bands. Against 10 measured activation energies of H₂'s reaction with dangling bonds and of the H's loss, with zero-point terms, HSE06 was 0.35 eV off on average (16% of their size). That missed our marks, but beat predicting no change between like cases. The others' mean misses were: HISS 0.36 eV (17%), r²SCAN 0.39 eV (18%). At the Si and Ge of a channel, its barriers counted from H₂ in the gas were on average 0.33 eV too low (21%), and its energies to free an H atom 0.48 eV too high (18%). Some of the measured barriers count from H₂ dissolved in the oxide, which could move that first error by 0.1 eV (6%) either way. Those are all in Si, SiGe, SiC or SiO₂, and no other material's, passivant's or step's energy was checked. r²SCAN's anharmonic X–H stretches were on average 2.6% from 12 measured ones, some of them on free surfaces. That failed our check, as it did no better between like cases than predicting no change. Against 10 measured levels of dangling bonds at Si and SiC under SiO₂, HSE06 was 0.58 eV off on average (28% of the gap). That failed our check, as it did no better between like cases than predicting no change. On Si its +1/0 levels were on average 0.31 eV too low (28%), and its 0/−1 levels 0.13 eV too high (12%). On SiC those of a C adatom over a second-layer C, which may not be the measured centre, were 2.01 eV too high (62%). Against 46 measured levels of main-group defects in bulk crystals, placed in the middle of such stacks' channels, HSE06 gave a value for 43, and was 0.13 eV off on average (7% of the gap). That missed our marks, but beat predicting no change between like cases. Against 24 measured levels of transition metals placed likewise, HSE06 was 0.18 eV off on average (13% of the gap). That passed our check. Against 9 measured levels in insulators, which are less surely assigned, HSE06 gave a value for 7, and was 0.54 eV off on average (8% of the insulator's calculated gap), mostly too low. That missed our marks, but beat predicting no change between like cases. Against 36 measured valence offsets at insulators, HSE06 was 0.73 eV off on average (36% of their size), mostly too low. That missed our marks, but beat predicting no change between like cases. HSE06's isotropic hyperfine couplings were a median of 22% from 9 measured ones. That missed our marks, but beat predicting no change between like cases. For amorphous SiO₂ on amorphous InGaZnO₄ (model 2), the HSE06 barrier for holes from amorphous InGaZnO₄ into amorphous SiO₂, as a mean over its interfaces, is 0.48 eV (30%) under one laboratory's measurement."], "members": [{"member": "F", "note": "At mid-gap HSE06 has the charge +2 when bare, and +1 with the passivant. Bare: In HSE06's charge +2 the stack has rebonded well beyond the defect, and an atom over 5 Å away has moved by over 1 Å. Its energy and levels include that rearrangement.", "HSE06": -3.86, "r²SCAN": -4.38}, {"member": "H", "note": "At mid-gap HSE06 has the charge +2 when bare, and +3 with the passivant. In HSE06's charge +3 the passivant has left the vacancy's neighbours, and bonds only to O74. That charge's energies and levels are those of the open vacancy with the passivant beside it. In HSE06's charge +2 the passivant has left the vacancy's neighbours, and bonds only to O219. That charge's energies and levels are those of the open vacancy with the passivant beside it. In HSE06's charge +1 the passivant has left the vacancy's neighbours, and bonds only to O219. That charge's energies and levels are those of the open vacancy with the passivant beside it. Bare: In HSE06's charge +2 the stack has rebonded well beyond the defect, and an atom over 5 Å away has moved by over 1 Å. Its energy and levels include that rearrangement. With the passivant: In HSE06's charge +3, +2 and +1 the stack has rebonded well beyond the defect, and an atom over 5 Å away has moved by over 1 Å. Its energy and levels include that rearrangement."}]}]}